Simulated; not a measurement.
{"formula": "KFeTi2O6", "space_group": "C2/c", "property": "effective masses", "method": {"name": "r²SCAN+U without spin–orbit coupling or phonons, as the bare bands' conductivity masses, averaged over each edge's carriers at 300 K", "program": "The DFT code and BoltzTraP2 26.3.1"}, "notes": ["A carrier's mass is the harmonic mean over directions.", "The distance to the next band is the least at one k-point, among the states within 0.1 eV of the edge.", "The masses are averaged over magnetic domains.", "The moments are held in their order, which a real crystal may have lost at 300 K. Another order, even of nearly the same energy, can halve or double a heavy mass.", "These masses can depend strongly on the U, and with the same U two codes differed by a quarter in one of our tests. Real carriers in such a crystal may hop as small polarons, which are left out.", "The remaining notes are on the crystal's structure and ground state.", "In our tests on oxides, the gap in r²SCAN with a U missed measured ones by 0.5 eV on average, and was about as often too wide as too narrow.", "r²SCAN+U can choose the wrong magnetic order, or give one to a crystal that really has none."], "caution": "Some of these results are doubtful; see the notes after them.", "structure": {"cell": {"a": 9.259, "b": 11.535, "c": 6.235, "beta": 112.7}, "sites": [["K", "4e", 0, 0.105, 0.25], ["Fe", "4e", 0, 0.7999, 0.25], ["Ti", "8f", 0.142, 0.422, 0.1599], ["O", "8f", 0.0801, 0.2825, 0.0278], ["O", "8f", 0.1174, 0.4605, 0.4444], ["O", "8f", 0.1471, 0.096, 0.7196]], "relaxed_in": "r²SCAN+U (U = 2.5 eV on Fe and 1.4 eV on Ti)", "starting_structure": "a calculated one from the Alexandria database"}, "values": {"electron_mass_mₑ": 4.8, "electron_masses_by_direction_mₑ": {"along b": 3.1, "at 6° from [10−1]": 4.2, "at 21° from the normal to the ab plane": 16}, "electron_density_of_states_mass_mₑ": 5.7, "effective_density_of_conduction_states_at_300_K_per_cm3": 3.4e+20, "distance_to_the_next_conduction_band_of_its_spin_eV": 0.0, "hole_mass_mₑ": 9.7, "hole_masses_by_direction_mₑ": {"at 6° from the normal to the bc plane": 5.5, "along b": 13, "at 6° from c": 20}, "hole_density_of_states_mass_mₑ": 12, "effective_density_of_valence_states_at_300_K_per_cm3": 1.1e+21, "distance_to_the_next_valence_band_of_its_spin_eV": 0.0}, "ground_state": {"method": "r²SCAN+U", "program": "dft", "energy_above_hull_meV_per_atom": 75, "magnetic_order": "antiferromagnetic"}, "notes_on_the_results": {"notes": ["The magnetic cell is twice as large as the crystal's primitive cell. That folds the bands, so the next band can be the same one, brought from another wavevector.", "A check of the slopes at some points suggests that the interpolation makes the holes about 8% too heavy."], "on_the_method": {"known_error": "We have no test on magnets or on bands as narrow as its electrons' and holes', whose masses depend strongly on the functional and the U, and whose real carriers often hop as small polarons."}}, "run_times": {"this_property": ["r²SCAN+U single point with band energies, 9 runs (40 atoms, 72 k-points, spin-polarised): from 48 s (bands at 1 k-point) to 5.3 min (bands at 160 k-points) on 16 vCPUs (Intel Xeon), summing to 32 min.", "BoltzTraP2, band interpolation and Boltzmann transport (40 atoms, 36 bands, 404 irreducible k-points): 9 s on 4 vCPUs (AMD EPYC).", "Together these used 8.5 vCPU-hours."]}}